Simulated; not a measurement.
{"film": "amorphous In–Ga–Zn oxide (In:Ga:Zn = 4:1:1)", "defect": "one added H", "method": "Plane-wave PAW DFT in VASP 6.6.1, with the potentials In_d, Ga_d_GW, Zn, O and H, at 450 eV, in a periodic amorphous cell of about 72 metal atoms, made self-consistent at the one k-point (¼, ¼, ¼). Each run begins with a rough one in PBEsol, which in a charged cell gives a BRMIX warning, as it starts from neutral atoms. Every run is a single point at a structure that r²SCAN relaxed in our DFT code, in a cell that a learned potential had quenched. A defect's structure is a minimum from a search about one site. It needn't be the lowest there, nor its charge the stable one. The cell has one defect for about 100 O, and a uniform background cancels any charge. Its O are matched to the perfect film's by the least movement, which also names any vacant site, and a distance from the defect is from the nearest of that site and its H. r²SCAN and LAK are meta-GGAs, and HSE06 is a screened hybrid. A shift is a core electron's binding energy, as XPS sees it, less its element's mean in the perfect cell. An initial-state shift has no hole, and is that of the depth of r²SCAN's 1s level, for the metals too. A shift with the hole comes from the cost in total energy of taking an electron from one atom's O 1s, In 3d, Ga 2p or Zn 2p shell and out of the cell, while the valence electrons relax, without spin, and the atoms and the other core electrons are held. That cost less the 1s level's depth is set against its mean over eight O, or two atoms of that metal, drawn at random from the perfect cell, and the difference is added to the initial-state shift. A defect's cell is aligned with the perfect one on the levels of the half of the atoms that lie furthest from the defect. The atoms described are any hydroxyl's O, the nearest metal to any H on metal and, where electrons are trapped, the nearby metal or pair of metals whose spheres gain most s electrons in r²SCAN. Beside an H, those must also match the metals that hold the electrons in our DFT code. If that leaves no O or no metal, the most changed one is added, which is that within 4 Å whose 1s level the defect moves most, up or down. In, Ga and Zn count as bonded to O within 2.65, 2.35 and 2.5 Å, and to H within 2.45, 2.2 and 2.25, and H to O within 1.3.", "film's_making": "The film is modelled by 7 cubic, periodic and stoichiometric cells of 174 atoms, with no surface and no hydrogen of their own. A learned potential cooled each from a melt, at 10 K/ps from 1,900 to 700 K, at no pressure. 1 more of this film's cells was dropped for beginning to crystallise. r²SCAN relaxed the cells to zero pressure, though a cube keeps a shear stress of about 1 GPa, and aged them: it put a vacancy (neutral, and +2) or a proton at each O, or a hydride beside each metal atom, relaxed, undid that and relaxed again, and kept any form that was over 0.04 eV lower with no O–O or metal–metal bond. A wider search can still find lower ones. A sputtered or ALD film isn't made so, and its structure may differ.", "known_errors": "An initial-state shift can have the wrong sign beside a defect: in our first 450 or so defects, r²SCAN's hole added 0.4 to 1.0 eV at a hydroxyl, and took 0.3 to 1.0 eV from a metal with trapped electrons, 0.2 ± 0.1 from a hydride's metal and 0.1 ± 0.2 from an O beside a vacancy. Beside a charged defect that was alone, with no free carriers, the shifts would be roughly 0.2 eV higher for each positive charge and lower for each negative one, which can be 100% of them, and that isn't added. The few drawn atoms leave the zero of the shifts with a hole unsure by about 0.04 eV, or 8% of a shift of 0.5 eV. In five defects' cells, a cutoff of 600 eV or four k-points moved r²SCAN's shifts by at most 0.01 eV, or 2% of their mean size. Between gases, such shifts were within about 5% of those of PySCF with all electrons, though each metal had only two or three gases. No larger cell was tried, and no second code has repeated a film.", "lab_check": "Against hydroxyls' measured O 1s shifts in eight crystalline hydroxides and oxyhydroxides, r²SCAN's were 14% (0.16 eV) off on average, mostly too small, which passes our bar of 25%. LAK's and HSE06's were 12% off. In amorphous InGaZnO₄, ZnGa₂O₄ and ZnAl₂O₄, seven separations of O 1s from a metal's line, less the same in that metal's own oxide, were 92% (0.23 eV) off in r²SCAN, which misses that bar, though the sources themselves scatter by 0.1 to 0.3 eV. The shifts of metal–metal bonds in GaSe and InSe had the right sign and were 33% too small, but are too few for a test. No shift at a vacancy or a hydride was checked.", "series": "XPS shifts: added H atoms in amorphous In–Ga–Zn oxide (In:Ga:Zn = 4:1:1)", "cell": {"name": "cell 4, site 168", "atoms_with_no_defect": "In48 Ga12 Zn12 O102", "side_Å": 13.05, "film's_density_g/cm³": 6.37}, "charge": "+1", "hydrogen_is": "a hydroxyl", "atoms_within_4_Å_of_the_defect_or_described_below,_by_their_numbers_in_this_cell,_xyz_in_Å": "H 174: 0.00 0.00 0.00; O 169: 0.18 0.57 0.79; O 82: 0.47 -0.90 -1.44; Ga 50: 1.32 2.06 0.08; O 120: -1.56 1.26 -1.42; In 18: 2.20 -1.28 -0.29; In 38: -1.67 1.71 0.94; O 80: 2.77 0.67 0.34; O 96: 1.13 1.91 -1.88; O 170: -2.68 -0.10 1.15; In 10: -0.21 0.46 -2.90; Ga 58: -0.18 -2.72 -1.64; In 46: 1.99 0.25 2.49; O 168: -0.26 3.23 0.19; O 86: 0.97 -3.15 -0.22; O 127: 2.04 -1.80 1.90; In 32: -2.98 -1.79 -0.01; O 144: -2.00 -2.31 -1.78; O 85: 1.77 2.34 2.07; Zn 70: -0.85 3.11 -1.77; In 28: 0.21 -3.17 1.90; O 129: -1.79 -3.17 1.26", "atoms": [{"line": "O 1s of atom 169", "is": "a hydroxyl's O", "neighbours_(and_how_many_O_each_metal_has)": "Ga at 2.00 Å (6 O), In at 2.18 Å (6 O), In at 2.51 Å (6 O); H at 0.993 Å", "from_the_defect_Å": 0.99, "in_the_perfect_film": "Ga at 1.94 Å (6 O), In at 2.16 Å (6 O), In at 2.26 Å (6 O), In at 2.55 Å (6 O)", "moved_from_there_Å": 0.22, "initial-state_shift_in_r²SCAN_eV": 0.75, "of_which_the_change_from_the_perfect_film_eV": 1.21, "shift_with_the_hole_eV": {"r²SCAN": 1.4, "LAK": 1.55, "HSE06": 1.41}}, {"line": "In 3d of atom 46", "is": "the most changed metal within 4 Å", "neighbours": "O at 2.10, 2.12, 2.13, 2.15, 2.33 and 2.51 Å; nearest metal Ga at 3.09 Å", "from_the_defect_Å": 3.2, "in_the_perfect_film": "O at 2.11, 2.14, 2.15, 2.16, 2.26 and 2.42 Å; nearest metal Ga at 3.00 Å", "moved_from_there_Å": 0.08, "initial-state_shift_in_r²SCAN_eV": 0.21, "of_which_the_change_from_the_perfect_film_eV": 0.32, "shift_with_the_hole_eV": {"r²SCAN": 0.21, "LAK": 0.22, "HSE06": 0.21}}], "other_atoms_within_4_Å": {"columns": "the atom (and its neighbours), its distance from the defect in Å, its initial-state shift in r²SCAN, and the change in that from the perfect film, in eV", "rows": ["O 82 (In2Ga) 1.77 -0.23 0.29", "Ga 50 (6 O) 2.44 0.10 0.24", "O 120 (In3Zn) 2.46 -0.46 -0.06", "In 18 (5 O, was 6 O) 2.56 0.45 0.22", "In 38 (6 O) 2.57 -0.05 0.11", "O 80 (In3Ga) 2.87 0.27 0.31", "O 96 (In2GaZn) 2.91 0.21 0.10", "O 170 (In3) 2.92 -0.35 0.01", "In 10 (6 O) 2.95 0.03 0.25", "Ga 58 (5 O) 3.18 -0.24 0.06", "O 168 (In2GaZn) 3.25 0.43 0.08", "O 86 (In2GaZn) 3.30 0.20 -0.01", "O 127 (In4) 3.32 0.84 0.23", "In 32 (5 O) 3.47 -0.31 0.03", "O 144 (In2Ga2) 3.54 0.13 -0.05", "O 85 (In2GaZn) 3.59 0.13 0.20", "Zn 70 (5 O) 3.68 -0.12 0.00", "In 28 (5 O) 3.70 0.68 0.08", "O 129 (In3Zn) 3.85 0.12 0.02"]}, "initial-state_shifts_in_r²SCAN_of_the_cell's_101_O_other_than_a_hydroxyl's": {"mean_change_from_the_perfect_film_of_the_11_within_4_Å_eV": 0.1, "greatest_eV": {"here": 0.84, "at_the_same_sites_in_the_perfect_film": 0.64}, "number_over_+0.8_eV": {"here": 1, "at_the_same_sites_in_the_perfect_film": 0}}, "rough_addition_to_the_shifts_beside_the_defect_if_it_were_alone,_with_no_background_or_free_carriers,_as_a_point_charge_in_the_film's_calculated_static_permittivity_eV": 0.18, "mean_seconds_for_one_hole_on_16_vCPUs,_with_the_last_two_starting_from_r²SCAN's_orbitals": {"the start in PBEsol": 170, "r²SCAN": 276, "LAK": 292, "HSE06": 1778}, "run_times": ["r²SCAN ground state, with core levels and field gradients, in VASP, 2 runs (174 to 175 atoms): 749 to 1,023 s each on 16 vCPUs (AMD EPYC).", "single points with a core hole in r²SCAN, then LAK, then HSE06, in VASP, 2 runs (175 atoms): 2,439 to 2,596 s each on 16 vCPUs (Intel Xeon).", "LAK ground state, with core levels and field gradients, in VASP (175 atoms): 698 s on 16 vCPUs (Intel Xeon).", "HSE06 ground state, with core levels and field gradients, in VASP (175 atoms): 2,083 s on 16 vCPUs (Intel Xeon)."]}